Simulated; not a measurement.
{"formula": "Ta2Rh2Au", "space_group": "P4/mbm", "property": "Bader charges", "method": {"name": "r²SCAN, with Bader's analysis of the density", "program": "our DFT code", "known_error": "In our tests on over 100 crystals, our DFT code's and VASP's mean charges of an element differed by 0.01 e in the median, and by about 0.3 e at most, in perchlorates, where our DFT code's match a calculation with all the electrons."}, "notes": ["A Bader charge is not an oxidation state: in a salt it's usually smaller, and in an alloy it also counts how the atoms share the space.", "Our own script averages the atoms' charges, and gives any maximum of the density on a bond between two like atoms of a non-metal or metalloid to those atoms.", "Electrons between the atoms, as in an electride, count as an atom's unless the density has a maximum there.", "The values leave out spin–orbit coupling."], "structure": {"cell": {"a": 7.471, "c": 2.948}, "sites": [["Ta", "4g", 0.1671, 0.6671, 0], ["Rh", "4h", 0.369, 0.869, 0.5], ["Au", "2b", 0, 0, 0.5]], "relaxed_in": "r²SCAN", "starting_structure": "a calculated one from the Alexandria database"}, "values": {"mean_charges_e": {"Ta": 1.44, "Rh": -1.11, "Au": -0.66}, "mean_basin_volumes_Å3": {"Ta": 13.4, "Rh": 17.4, "Au": 20.7}}, "ground_state": {"method": "r²SCAN", "program": "our DFT code", "energy_above_hull_meV_per_atom": 84, "magnetic_order": "none"}, "run_times": {"this_property": ["Our DFT code, r²SCAN single point with Bader charges (10 atoms, 550 k-points): 53 s on 4 vCPUs (Intel Xeon)."]}}